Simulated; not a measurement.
{"formula": "SbSe2", "space_group": "Cm", "property": "spin–orbit splittings at the band edges", "method": {"name": "r²SCAN with spin–orbit coupling", "program": "dft", "known_error": "In our tests on 11 semiconductors with no atom heavier than tellurium, r²SCAN's split-off energies were typically 5% under the measured ones (in Carrier and Wei, arXiv:cond-mat/0403409), while its gaps are usually too narrow, and its spin splittings have had only one test against measurement (Sakano et al., arXiv:1205.3005)."}, "notes": ["The bands, and so the gap, were made self-consistent with spin–orbit coupling, with no atom moved.", "Coordinates of k are in the reciprocal axes of the conventional cell.", "The remaining notes are on the crystal's structure and ground state.", "Without spin–orbit coupling, a narrow gap in r²SCAN+rVV10 of a compound of Sb, Te, Hg or Tl can be too wide as well as too narrow."], "structure": {"cell": {"a": 10.598, "b": 4.176, "c": 7.743, "beta": 102.33}, "sites": [["Sb", "2a", 0, 0, 0], ["Sb", "2a", 0.2221, 0, 0.6346], ["Se", "2a", 0.2415, 0, 0.9942], ["Se", "2a", 0.474, 0, 0.729], ["Se", "2a", 0.5344, 0, 0.2668], ["Se", "2a", 0.7574, 0, 0.3988]], "relaxed_in": "r²SCAN+rVV10", "starting_structure": "a calculated one from the Alexandria database"}, "values": {"r²SCAN_gap_without_the_coupling_eV": 0.62, "r²SCAN_gap_with_the_coupling_eV": 0.59, "valence_top_at": "near k = (1, 0.01, −0.5)", "conduction_bottom_at": "near k = (1, 0.01, −0.5)", "valence_spin_splitting_meV": 24, "valence_spin_splitting_coefficient_α_eV_Å": 0.62, "conduction_spin_splitting_meV": 14, "conduction_spin_splitting_coefficient_α_eV_Å": 0.66}, "ground_state": {"method": "r²SCAN+rVV10", "program": "dft", "energy_above_hull_meV_per_atom": 87, "magnetic_order": "none"}, "notes_on_the_results": {"notes": ["Without the coupling, neither edge is a threefold level that lies clear of the other bands, so no split-off energy is given.", "Spins at the valence edge: the band's two branches lie 24 meV apart. The edge lies 0.021 Å⁻¹ from the zone-boundary point k = (1, 0, −0.5), where time reversal makes them meet, and 7.7 meV higher than the band there. Near that point they part by 2αk, with a linear coefficient α of 0.62 eV Å roughly along [0 0 1], 0.57 along [0 1 0], and next to nothing at right angles to both. The spins mix Rashba's pattern with Dresselhaus's. Their component along any one axis makes up at most 54% of their squared length, with each direction of k weighted by its splitting squared. Rashba's pattern makes up 81% of the spins' squared length, with the same weights.", "Spins at the conduction edge: the band's two branches lie 14 meV apart. The edge lies 0.010 Å⁻¹ from the zone-boundary point k = (1, 0, −0.5), where time reversal makes them meet, and 4.3 meV lower than the band there. Near that point they part by 2αk, with a linear coefficient α of 0.66 eV Å along [0 1 0], 0.53 roughly along [0 0 1], and next to nothing at right angles to both. The spins mix Rashba's pattern with Dresselhaus's. Their component along any one axis makes up at most 59% of their squared length, with each direction of k weighted by its splitting squared. Rashba's pattern makes up 68% of the spins' squared length, with the same weights.", "The remaining notes are on the crystal's structure and ground state.", "The crystal lies 87 meV per atom above another structure of this formula, one built by analogy with a form of BiSe₂, in space group C2/m, whose strongest bonds, judged by their lengths, form layers."]}, "run_times": {"this_property": ["r²SCAN single point, 2 runs (6 atoms): 8 s (60 k-points) and 15 s (240 k-points) on 4 vCPUs (AMD EPYC).", "r²SCAN single point with band energies (6 atoms, 162 k-points, bands at 237 k-points): 12 s on 16 vCPUs (AMD EPYC).", "r²SCAN single point with band energies (6 atoms, 162 k-points, bands at 5 k-points): 13 s on 4 vCPUs (AMD EPYC).", "r²SCAN+SOC single point with band energies (6 atoms, 108 k-points, with a search for the band edges over many further k-points): 23 s on 16 vCPUs (AMD EPYC).", "Together these used 12 vCPU-minutes."]}}